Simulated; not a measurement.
{"formula": "CdIn2O4", "space_group": "Fd-3m", "property": "an insulator's gap by GW with its levels iterated, and r²SCAN's screening held", "method": {"name": "evGW₀, starting from the crystal as relaxed in r²SCAN", "program": "VASP 6.6.1; our DFT code", "as_run": ["evGW₀, by VASP on top of our DFT code's G₀W₀, on the structure that r²SCAN relaxed in our DFT code, without spin–orbit coupling or phonons. The levels in G are iterated, while the orbitals and the screening stay r²SCAN's."], "by_quantity": ["band gap, least direct gap: evGW₀"], "in_general": "The quasiparticle levels are put back into the Green's function until they reproduce themselves, while the orbitals and the screening stay r²SCAN's. That suits s and p semiconductors, and fails where r²SCAN's bands are poor. Spin–orbit coupling and phonons are left out. On nine simple solids it missed measured gaps, with phonons' effect removed, by 0.1 eV on average and 0.4 at worst. Our DFT code calculates the first step and VASP the further cycles. Our own scripts extrapolate the first step in plane waves and k-points, add the cycles' change, and interpolate onto denser bands.", "caveats": ["It is calculated as a normal spinel, with all the Cd on the tetrahedral sites. Real samples can be partly inverted."]}, "notes": ["evGW₀, by VASP on top of our DFT code's G₀W₀, on the structure that r²SCAN relaxed in our DFT code, without spin–orbit coupling or phonons. The levels in G are iterated, while the orbitals and the screening stay r²SCAN's."], "values": {"band_gap_by_evGW₀_in_eV": 2.89, "least_direct_gap_by_evGW₀_in_eV": 2.97}, "structure": {"origin_choice": 2, "cell": {"a": 9.201}, "sites": [["Cd", "8a", 0.125, 0.125, 0.125], ["In", "16d", 0.5, 0.5, 0.5], ["O", "32e", 0.2631, 0.2631, 0.2631]], "relaxed_in": "r²SCAN", "starting_structure": "a measured one from the Crystallography Open Database"}, "notes_on_the_results": {"notes": ["Band gap by evGW₀: 2.89 eV, indirect, from L to Γ. The least direct gap is 2.97 eV, at Γ.", "Between the two edge states r²SCAN gives a gap of 1.57 eV, one step of GW from it gives 2.74 and evGW₀ gives 2.89.", "One step keeps only the share Z of the correction, 0.75 at the top and 0.83 at the bottom, and iterating the levels restores part of the rest.", "Convergence: the first step is our DFT code's, extrapolated in its k-mesh and basis, with a remainder that is fitted to higher cutoffs in small cells. What the cycles add to it is VASP's, on 8 k-points with the screening cut off at 100 eV. The numerical error is about ±0.10 eV, its largest part from the first step's extrapolations."], "on_the_method": {"caveats": ["The numerical error is about ±0.10 eV, its largest part from the first step's extrapolations."], "uncertainty_of_the_calculation": {"band gap": "0.1 eV"}}}, "run_times": {"this_calculation": ["Our DFT code, G₀W₀@r²SCAN quasiparticle energies with their ground state, 7 runs (14 atoms): from 6 s (4 k-points, 512 bands, 100 eV screening cutoff) to 39 s (4 k-points, 1,940 bands, 260 eV screening cutoff) on 4 vCPUs (AMD EPYC), summing to 1.9 min.", "Our DFT code, r²SCAN single point with band energies, 2 runs (14 atoms, 4×4×4 k-mesh): 4 s (bands at 3 k-points) and 5 s (bands at 4 k-points) on 4 vCPUs (Intel Xeon 6975P-C).", "Our DFT code, r²SCAN+SOC single point with band energies (14 atoms, 4×4×4 k-mesh, with a search for the band edges over many further k-points): 12 s on 16 vCPUs (Intel Xeon)."]}}